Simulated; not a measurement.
{"formula": "CaUPd6", "space_group": "P4/mmm", "property": "electric field gradients and quadrupole couplings", "method": {"name": "r²SCAN", "program": "dft", "known_error": "In our tests on 74 crystals, none a known magnet or with a U, 83 quadrupole couplings lay typically 10% from the measured ones, but small ones can be far off, and in four salts with nearly degenerate d orbitals Fe's Mössbauer splittings were mostly 1.6 to 3 times too large."}, "notes": ["Spin–orbit coupling is left out, which can move the gradients at and beside U. In our tests it moved some heavy elements' by next to nothing, and Bi's in Bi₂Se₃ by over half.", "The gradients are those of the magnetic state, whose order, uneven filling of the orbitals or slight distortion can give a site a gradient or an asymmetry that the structure's symmetry forbids.", "The remaining notes are on the crystal's structure and ground state.", "A partly filled 5f shell has several states in r²SCAN, and a calculation can end in one that is up to 0.1 eV per atom above the lowest, with another gap and another ranking of the magnetic orders. In our tests, r²SCAN's volumes for metals with moments on uranium ran from 4% too small to 7% too large.", "DFT can miss strong correlation in the 5f bands of uranium, so the real states at the Fermi level may be quite different.", "r²SCAN can give a metal moments that are too large, or that the real one lacks, and can choose the wrong order."], "caution": "Some of these results are doubtful; see the notes after them.", "structure": {"cell": {"a": 4.116, "c": 8.163}, "sites": [["Ca", "1a", 0, 0, 0], ["U", "1b", 0, 0, 0.5], ["Pd", "1c", 0.5, 0.5, 0], ["Pd", "1d", 0.5, 0.5, 0.5], ["Pd", "4i", 0, 0.5, 0.258]], "relaxed_in": "r²SCAN", "starting_structure": "a calculated one from the Alexandria database"}, "values": {"sites": null}, "ground_state": {"method": "r²SCAN", "program": "dft", "energy_above_hull_meV_per_atom": 0, "magnetic_order": "antiferromagnetic"}, "notes_on_the_results": {"notes": ["The gradients are for atoms at rest. Vzz is the tensor's principal value of largest size, in 10²¹ V/m², and η its asymmetry. C_Q is the size of eQVzz/h, for ⁴³Ca, which has spin 7/2 and Q = −40.8 mb (Stone, IAEA, INDC(NDS)-0833, 2021). A site's number counts its element's sites in the structure's order. None is given as a value, since a gradient at Ca didn't settle.", "The gradient at Ca didn't settle, since its Vzz of about +0.03 changes by 0.05 on a coarser mesh of k-points.", "Vzz at other sites: U +8.75, Pd1 −9.47, Pd2 −11.6, Pd3 −11.6. Vzz at U is unsure, since the f shell may be partly filled, and this calculation can't be relied on for which of its orbitals are filled.", "At another element's site that isn't called unsure, a coarser mesh of k-points may change the gradient by up to a quarter, or by 0.04 × 10²¹ V/m² where it is small.", "The remaining notes are on the crystal's structure and ground state.", "The ground state's moments on uranium are the spins alone, without the orbital moments that spin–orbit coupling brings. The real moments on uranium, and their order, may be quite different, and in many such metals they vanish."]}, "run_times": {"this_property": ["r²SCAN single point with electric field gradients, 2 runs (16 atoms, spin-polarised): 63 s (324 k-points) and 2.3 min (640 k-points) on 16 vCPUs (Intel Xeon)."]}}